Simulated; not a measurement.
{"formula": "SrCa2Al2Ge2", "space_group": "Immm", "property": "orbital make-up of the electronic states", "method": {"name": "r²SCAN, with Löwdin's projections of the states", "program": "our DFT code", "known_error": "In our tests on 61 crystals, our DFT code and VASP agreed within 0.05 eV on a centre and 1 point on a share nine times in ten, but another choice of orbitals often changes a share by 10 to 60% of itself, and typically moves a centre by 0.1 eV, or by 0.3 for an early metal's d and 0.7 for a metal's p."}, "notes": ["Our DFT code projects the states on free atoms' orbitals, made orthogonal by Löwdin's method, and our own script averages over energy, so counts and shares are approximate.", "A shell's centre is the mean energy of the middle 80% of its filled states, over all its element's atoms, and its marks are the means around their 10% and 90% points. Its count includes its share of the bonds, so a formally empty shell has one too.", "Energies are from the Fermi level, and states are counted down to −17 eV. A shell may have gaps between its marks, so its centre is a mean and needn't be a level. Weight in a distant band can pull a mark far out, and the centre too.", "Densities of states are of both spins, and are converged to about 5%, except beside narrow peaks and in dips. Those at the Fermi level are averaged over about 0.1 eV, so beside a steep edge they take in its tail.", "The rest of the states lies in shells that aren't named, such as most elements' outer s, or in no orbital, as between the atoms. Most metals' empty p shells aren't projected on, so their neighbours' counts and shares take in part of that weight.", "The empty d shells of Sr and Ca are projected on for the shares, and not for the counts.", "The d shells of Sr and Ca are wide enough to take in part of the neighbours' states, so their weight at the Fermi level can be too high."], "values": {"filled_shells": {"Al 3p": {"electrons_per_atom": 2.6, "centre_eV": -2.61, "lower_mark_eV": -7.7, "upper_mark_eV": -0.6}, "Ge 4s": {"electrons_per_atom": 1.5, "centre_eV": -8.49, "lower_mark_eV": -9.4, "upper_mark_eV": -4.3}, "Ge 4p": {"electrons_per_atom": 3.8, "centre_eV": -2.15, "lower_mark_eV": -4.5, "upper_mark_eV": -0.9}}, "states_at_the_fermi_level_per_eV_per_atom": 0.25, "mean_states_per_eV_per_atom_in_ranges_from_the_fermi_level": {"−1.5 to 0 eV": 0.46, "−0.3 to 0 eV": 0.27, "0 to 0.3 eV": 0.23, "0 to 1.5 eV": 0.43}, "shares_at_the_fermi_level_percent": {"Sr 4d": 26, "Ca 3d": 25, "Al 3p": 23, "Ge 4p": 17, "the rest": 8}, "states_at_the_fermi_level_per_eV_per_atom_of_its_element": {"Sr 4d": 0.45, "Ca 3d": 0.22, "Al 3p": 0.2, "Ge 4s": 0.001, "Ge 4p": 0.15}}, "structure": {"cell": {"a": 4.166, "b": 4.685, "c": 18.563}, "sites": [["Sr", "2a", 0, 0, 0], ["Ca", "4j", 0.5, 0, 0.1865], ["Al", "4i", 0, 0, 0.4304], ["Ge", "4j", 0.5, 0, 0.3534]], "relaxed_in": "r²SCAN", "starting_structure": "a calculated one from the Open Quantum Materials Database"}, "ground_state": {"method": "r²SCAN", "program": "our DFT code", "energy_above_hull_meV_per_atom": 0, "magnetic_order": "none"}, "notes_on_the_results": {"notes": ["Within 1.5 eV of the Fermi level the density of states, per eV and atom and averaged over about 0.1 eV, is highest (0.75) at −1.15 eV. Within 1.5 eV of the Fermi level it is lowest (0.22) at +0.15 eV."]}, "run_times": {"this_property": ["Our DFT code, r²SCAN single point with density of states, 2 runs (7 atoms, 9×9×9 k-mesh, 16×16×16 k-mesh for the density of states): 40 to 43 s each on 16 vCPUs (AMD EPYC).", "Of these, the runs added for the analysis of the shells (methods run: r²SCAN) used 11 vCPU-minutes.", "Of these, the runs added for the analysis of the Fermi level (methods run: r²SCAN) used 11 vCPU-minutes.", "A calculation may also rest on runs that weren't added for it."]}}